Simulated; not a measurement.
{"material": "TaSi₂ on Ga₂AsSb(001)", "family": "semiconductors under one contact", "design": {"semiconductor": "Ga2AsSb", "face": "(001)", "contact": "TaSi2"}, "name": "TaSi₂ on Ga₂AsSb(001)", "semiconductor": "Ga2AsSb", "semiconductor_face": "(001)", "contact": "TaSi2", "contact_structure": "CrSi₂ type", "contact_space_group": "P6_222", "spin": "none, so any magnetic order is left out", "terminating_element": null, "segregated_element": null, "method": "Periodic cells of alternating semiconductor and contact, each with two interfaces and its own orientation of the contact, which takes the strain. The learned potential PET-MAD chose each cell's endings and arrangement. Our DFT code then relaxed all but the semiconductor's middle in r²SCAN (PAW, 480 eV). A barrier joins r²SCAN's Fermi level to the bulk's HSE06 band edges through the electrostatic potential in that middle, with spin–orbit coupling in the valence edge. It and the interface energy are means of the cell's two interfaces. The interface energy is against the bulk semiconductor and the strained contact, whose strain energy is the learned potential's, at the chemical potentials given, which are in the middle of any range that is left free, and against the pure element for any added atoms. That with no reservoir has each cell at the potentials that favour it least, of those that the two crystals allow with the difference between the two mixed elements held as given. A relaxation has settled once its forces are under 0.12 eV/Å and the next step promises under 0.03 eV, or once they are under 0.35 eV/Å and two steps have gained under 0.03 eV.", "check_against_measurements": {"summary": "The calculated electron barriers were compared with 84 published values, for cleanly laid metals and a few silicides on 16 semiconductors, and their difference between two semiconductors under one contact was 0.42 eV off (root mean square), or 0.38 eV without two partly finished cases. Diamond, SiC, GaN and ZnO were then set aside, as their barriers had been 0.6 to 1.2 eV off in separate checks of changing the contact, and on the other eleven it was 0.30 eV off, against 0.58 eV for predicting none, with barriers that were 0.16 eV too low on average, and nearly 0.4 eV on ZnS, ZnTe and CdTe. The difference between two contacts on one III–V crystal was worse than predicting none, and so was that between two nitrides or other such compounds on Si or Ge. On Ge, counting a later comparison, six of the seven contacts that were calculated under 0.35 eV measure 0.49 to 0.60. The ordered alloys, InAs, GaSb, AlSb, AlP, BP, BAs, BeTe, CdSe, the polar faces of CdS, compound contacts on any of these but Si and Ge, hole barriers, interface energies and the effect of changing the face are unchecked.", "properties": {"electron barrier": {"bar": "missed, with an error in a change of 0.42 eV, against a bar of 0.40 and 1.50 for predicting no change, once two partly finished cases are counted", "least_change_taken_as_resolved": "0.45 eV"}}, "failed": {"a barrier's change between two contacts on one III–V crystal": "an error in a change of 0.22 eV, against a bar of 0.40 and 0.17 for predicting no change", "a barrier's change between two nitrides or other such compounds on Si or Ge": "an error in a change of 0.36 eV, against a bar of 0.40 and 0.26 for predicting no change"}}, "notes": ["with one cell, the barrier is that of the arrangement found, and another search could give a different one", "arsenic's chemical potential is against its layers as r²SCAN relaxed them, which lie much further apart than in grey arsenic", "every interface is clean and at 0 K; the search lets the outer 3 to 4 Å of each crystal mix, which for a reactive metal can take up most or all of the contact, as that may be only 11 Å thick", "the search is short and can miss the lowest arrangement, and the barriers have no image lowering or band bending", "the k-mesh is shifted to leave out the zone's centre, so states at a band's very edge aren't sampled; a negative barrier means that the Fermi level lies in the band, and its size is rough", "VASP supplied the band edges' small steps from the k-mesh to the true extrema, and the spin–orbit shift", "the two mixed elements' chemical potentials differ as the energies of formation of GaAs and GaSb do, or as nearly as the contact allows", "Ga₂AsSb is an ordered crystal, which stands for the alloy with equal parts", "a parent compound's calculated gap is 0.2 to 0.4 eV too narrow, so this crystal's is probably narrower than the real alloy's"], "caution": "Some of these results are doubtful; see the notes after them.", "electron_barrier_eV": 0.06, "hole_barrier_eV": 0.35, "hse06_band_gap_eV": 0.41, "interface_energy_J_per_m2": 1.54, "interface_energy_with_no_reservoir_J_per_m2": 1.61, "values_are": "means over the cells", "cells_without_a_result": 0, "barrier_standard_error_eV": 0.14, "barrier_standard_error_is": "from the 0.14 eV by which such a contact's cells usually scatter", "chemical_potentials_against_the_elements_eV": {"Ga": -0.2, "As": -0.63, "Sb": -0.2, "Ta": -0.69, "Si": -0.35}, "cells": [{"contact_face": "(0001)", "contact_strains_percent": [4.9, 0.9], "area_angstrom2": 104.6, "formula": "As25Ga53Sb31Si89Ta45", "electron_barrier_eV": 0.06, "hole_barrier_eV": 0.35, "interface_energy_J_per_m2": 1.54, "k_mesh": [4, 2, 1], "largest_force_eV_per_angstrom": 0.095, "relaxation_settled": true, "thickest_mixed_layer_angstrom": 0.0, "contact_atoms": 134, "contact_atoms_over_3.6_angstrom_from_the_semiconductors": 101, "structure_from_the_learned_potential": {"lattice_angstrom": [[-8.351, 0.0, 0.0], [-4.176, -12.527, 0.0], [-2.159, 1.078, 46.589]], "species": ["Ta", "Ta", "Si", "Si", "Ta", "Si", "Si", "Si", "Si", "Si", "Ta", "Si", "Si", "Si", "Ta", "Si", "Si", "Si", "Ta", "Si", "Ta", "Ta", "Ta", "Si", "Ta", "Si", "Si", "Si", "Si", "Ga", "Ga", "Ga", "Ga", "Ga", "Sb", "Sb", "Sb", "Sb", "Sb", "Sb", "Ga", "Ga", "Ga", "Ga", "Ga", "Ga", "As", "As", "As", "As", "As", "As", "Ga", "Ga", "Ga", "Ga", "Ga", "Ga", "Sb", "Sb", "Sb", "Sb", "Sb", "Sb", "Ga", "Ga", "Ga", "Ga", "Ga", "Ga", "As", "As", "As", "As", "As", "As", "Ga", "Ga", "Ga", "Ga", "Ga", "Ga", "Sb", "Sb", "Sb", "Sb", "Sb", "Sb", "Ga", "Ga", "Ga", "Ga", "Ga", "Ga", "As", "As", "As", "As", "As", "As", "Ga", "Ga", "Ga", "Ga", "Ga", "Ga", "Sb", "Sb", "Sb", "Sb", "Sb", "Sb", "Ga", "Ga", "Ga", "Ga", "Ga", "Ga", "As", "As", "As", "As", "As", "As", "Ga", "Ga", "Ga", "Ga", "Ga", "Ga", "Sb", "Sb", "Sb", "Sb", "Sb", "Sb", "Sb", "As", "Si", "Si", "Ta", "Si", "Si", "Ta", "Si", "Ta", "Si", "Ta", "Ta", "Si", "Si", "Si", "Si", "Si", "Ta", "Ta", "Si", "Si", "Si", "Si", "Si", "Si", "Si", "Si", "Ta", "Si", "Ta", "Ta", "Si", "Si", "Si", "Si", "Si", "Ta", "Ta", "Ta", "Ta", "Ta", "Si", "Si", "Si", "Si", "Si", "Ta", "Ta", "Ta", "Ta", "Ta", "Si", "Si", "Si", "Si", "Si", "Si", "Si", "Si", "Si", "Si", "Si", "Si", "Si", "Si", "Si", "Si", "Si", "Si", "Si", "Si", "Ta", "Ta", "Ta", "Ta", "Ta", "Si", "Si", "Si", "Si", "Si", "Ta", "Ta", "Ta", "Ta", "Ta", "Si", "Si", "Si", "Si", "Si", "Ta", "Ta", "Ta", "Ta", "Ta", "Si", "Si", "Si", "Si", "Si", "Si", "Si", "Si", "Si", "Si"], "cartesian_positions_angstrom": [[-2.013, -4.604, -15.473], [-6.19, -12.144, -15.485], [-11.802, -12.13, -15.474], [-8.929, -7.143, -15.464], [-10.377, -9.634, -15.446], [-8.945, -12.176, -15.427], [-4.765, -9.72, -15.419], [-3.47, -7.058, -15.415], [-3.434, -2.018, -15.407], [-8.948, -2.202, -15.405], [-6.174, -7.119, -15.401], [-7.605, -9.557, -15.399], [-4.78, -4.656, -15.398], [-7.586, -4.59, -15.4], [-6.191, -2.102, -15.401], [-9.579, -8.323, -13.369], [-2.877, -5.774, -13.356], [-5.328, -11.08, -13.327], [-4.042, -8.455, -13.346], [-11.097, -11.044, -13.325], [-8.228, -0.946, -13.305], [-4.122, -3.244, -13.292], [-8.326, -10.83, -13.285], [-1.236, -3.486, -13.272], [-8.363, -5.899, -13.273], [-2.819, -0.697, -13.272], [-6.974, -8.27, -13.247], [-6.914, -3.498, -13.243], [-5.474, -0.72, -13.238], [-5.49, -5.727, -12.932], [-6.037, -9.694, -11.522], [-2.042, -2.103, -11.411], [-10.585, -9.621, -11.37], [-10.412, -6.883, -11.31], [-7.933, -1.929, -10.435], [-4.523, -2.298, -10.445], [-7.913, -6.225, -10.437], [-4.5, -6.352, -10.274], [-8.302, -10.503, -10.314], [-4.186, -10.407, -9.82], [-8.274, -4.129, -8.83], [-4.208, -0.158, -8.785], [-8.309, -8.306, -8.751], [-4.191, -4.224, -8.676], [-8.345, -0.15, -8.549], [-4.252, -8.236, -8.451], [-10.402, -8.28, -7.304], [-2.043, -4.167, -7.396], [-6.338, -8.34, -7.19], [-6.269, -4.166, -7.289], [-10.401, -12.533, -7.266], [-6.314, -12.599, -7.311], [-10.423, -10.395, -5.922], [-10.415, -6.213, -5.926], [-6.281, -10.479, -5.906], [-6.285, -6.228, -5.881], [-6.256, -2.096, -5.894], [-2.093, -2.137, -5.922], [-8.351, -10.439, -4.326], [-8.351, -6.264, -4.326], [-4.176, -10.439, -4.326], [-4.176, -6.264, -4.326], [-4.176, -2.088, -4.326], [-8.351, -2.088, -4.326], [-8.351, -8.351, -2.748], [-8.351, -4.176, -2.748], [-4.176, -8.351, -2.748], [-4.176, -4.176, -2.748], [-8.351, -12.527, -2.748], [0.0, 0.0, -2.748], [-10.439, -8.351, -1.374], [-2.088, -4.176, -1.374], [-6.264, -8.351, -1.374], [-6.264, -4.176, -1.374], [-10.439, -12.527, -1.374], [-6.264, -12.527, -1.374], [-10.439, -10.439, 0.0], [-10.439, -6.264, 0.0], [-6.264, -10.439, 0.0], [-6.264, -6.264, 0.0], [-6.264, -2.088, 0.0], [-2.088, -2.088, 0.0], [-8.351, -10.439, 1.579], [-8.351, -6.264, 1.579], [-4.176, -10.439, 1.579], [-4.176, -6.264, 1.579], [-4.176, -2.088, 1.579], [-8.351, -2.088, 1.579], [-8.351, -8.351, 3.158], [-8.351, -4.176, 3.158], [-4.176, -8.351, 3.158], [-4.176, -4.176, 3.158], [-8.351, -12.527, 3.158], [0.0, 0.0, 3.158], [-10.439, -8.351, 4.531], [-2.088, -4.176, 4.531], [-6.264, -8.351, 4.531], [-6.264, -4.176, 4.531], [-10.439, -12.527, 4.531], [-6.264, -12.527, 4.531], [-10.446, -10.452, 5.91], [-10.44, -6.254, 5.874], [-6.259, -10.453, 5.913], [-6.267, -6.256, 5.874], [-6.262, -2.082, 5.94], [-2.092, -2.081, 5.944], [-8.353, -6.234, 7.435], [-4.178, -6.24, 7.428], [-8.354, -10.495, 7.489], [-4.173, -10.485, 7.512], [-8.35, -2.07, 7.553], [-4.18, -2.087, 7.56], [-8.351, -8.342, 8.944], [-4.165, -8.326, 8.968], [-8.347, -4.2, 9.087], [-4.185, -4.225, 9.092], [-8.352, -12.525, 9.18], [-12.52, -12.525, 9.199], [-6.276, -8.306, 10.29], [-10.415, -8.33, 10.31], [-2.085, -4.232, 10.467], [-6.275, -4.208, 10.49], [-6.275, -12.521, 10.604], [-10.423, -12.517, 10.639], [-6.258, -6.331, 11.792], [-10.445, -6.34, 11.791], [-6.223, -10.262, 11.81], [-10.445, -10.282, 11.849], [-2.149, -2.21, 11.957], [-6.234, -2.174, 11.991], [-8.333, -9.556, 13.356], [-4.175, -6.695, 13.372], [-4.159, -9.622, 13.395], [-8.369, -2.717, 13.449], [-8.352, -6.535, 13.559], [-4.197, -2.777, 13.647], [-6.251, -12.328, 14.275], [-10.452, -12.305, 14.53], [-5.628, -3.619, 15.975], [-2.73, -3.632, 15.987], [-8.351, -8.486, 16.0], [-9.838, -5.989, 16.01], [-6.868, -6.017, 16.012], [-4.179, -10.828, 16.015], [-11.075, -8.454, 16.037], [-8.357, -3.595, 16.052], [-5.63, -8.435, 16.046], [-4.176, -1.153, 16.057], [-4.178, -6.047, 16.1], [-6.877, -1.401, 16.117], [-9.818, -10.689, 16.124], [-6.898, -10.713, 16.147], [-1.47, -1.398, 16.15], [-11.128, -11.124, 18.189], [-4.182, -3.531, 18.192], [-8.355, -6.03, 18.19], [-6.945, -8.573, 18.201], [-9.761, -8.433, 18.2], [-5.559, -10.988, 18.203], [-5.597, -0.934, 18.203], [-6.93, -3.63, 18.215], [-1.427, -3.499, 18.216], [-2.751, -6.099, 18.225], [-2.785, -1.078, 18.22], [-8.35, -1.011, 18.225], [-5.599, -5.966, 18.226], [-8.359, -11.061, 18.233], [-4.172, -8.533, 18.233], [-9.101, -2.282, 20.35], [-9.106, -12.294, 20.372], [-4.928, -9.784, 20.362], [-9.096, -7.274, 20.359], [-4.926, -4.776, 20.358], [-6.272, -2.276, 20.35], [-6.269, -12.296, 20.349], [-10.439, -9.794, 20.341], [-6.264, -7.291, 20.365], [-2.092, -4.784, 20.375], [-3.438, -2.295, 20.358], [-11.783, -12.302, 20.369], [-7.605, -9.788, 20.356], [-3.425, -7.283, 20.368], [-7.613, -4.795, 20.36], [-8.357, -3.53, 22.503], [-4.18, -1.028, 22.503], [-4.181, -11.044, 22.503], [-8.354, -8.542, 22.504], [-4.179, -6.035, 22.508], [-5.604, -3.595, 22.514], [-1.426, -1.091, 22.51], [-9.776, -11.104, 22.513], [-5.596, -8.605, 22.519], [-9.773, -6.104, 22.521], [-6.934, -0.961, 22.514], [-6.931, -10.979, 22.515], [-11.103, -8.478, 22.514], [-6.93, -5.966, 22.52], [-2.758, -3.461, 22.523], [-5.6, -0.956, 24.68], [-5.598, -10.977, 24.68], [-9.773, -8.47, 24.679], [-5.597, -5.963, 24.687], [-1.422, -3.463, 24.684], [-6.933, -3.598, 24.683], [-2.756, -1.098, 24.678], [-11.107, -11.118, 24.681], [-6.93, -8.61, 24.681], [-2.755, -6.106, 24.685], [-4.18, -3.531, 24.692], [-8.355, -1.025, 24.688], [-8.353, -11.049, 24.689], [-4.175, -8.54, 24.692], [-8.353, -6.036, 24.693], [-9.102, -2.278, 26.84], [-9.097, -12.307, 26.838], [-4.92, -9.795, 26.834], [-9.1, -7.295, 26.84], [-4.924, -4.779, 26.845], [-6.268, -2.28, 26.838], [-6.26, -12.308, 26.828], [-10.441, -9.794, 26.829], [-6.265, -7.29, 26.836], [-2.089, -4.788, 26.839], [-3.432, -2.275, 26.843], [-11.778, -12.306, 26.839], [-7.61, -9.788, 26.837], [-3.428, -7.286, 26.845], [-7.605, -4.782, 26.841], [-8.353, -3.53, 28.988], [-4.176, -1.027, 29.0], [-4.174, -11.05, 28.978], [-8.354, -8.544, 29.002], [-4.184, -6.036, 28.993], [-5.623, -3.591, 29.004], [-1.417, -1.098, 29.003], [-9.79, -11.109, 28.979], [-5.601, -8.611, 28.986], [-9.754, -6.102, 29.001], [-6.932, -0.96, 29.007], [-6.922, -10.995, 28.966], [-11.093, -8.472, 28.997], [-6.94, -5.97, 29.004], [-2.735, -3.462, 28.988]]}, "structure_relaxed_in_r2scan": {"lattice_angstrom": [[-8.351, 0.0, 0.0], [-4.176, -12.527, 0.0], [-2.137, 1.028, 46.575]], "species": ["Ta", "Ta", "Si", "Si", "Ta", "Si", "Si", "Si", "Si", "Si", "Ta", "Si", "Si", "Si", "Ta", "Si", "Si", "Si", "Ta", "Si", "Ta", "Ta", "Ta", "Si", "Ta", "Si", "Si", "Si", "Si", "Ga", "Ga", "Ga", "Ga", "Ga", "Sb", "Sb", "Sb", "Sb", "Sb", "Sb", "Ga", "Ga", "Ga", "Ga", "Ga", "Ga", "As", "As", "As", "As", "As", "As", "Ga", "Ga", "Ga", "Ga", "Ga", "Ga", "Sb", "Sb", "Sb", "Sb", "Sb", "Sb", "Ga", "Ga", "Ga", "Ga", "Ga", "Ga", "As", "As", "As", "As", "As", "As", "Ga", "Ga", "Ga", "Ga", "Ga", "Ga", "Sb", "Sb", "Sb", "Sb", "Sb", "Sb", "Ga", "Ga", "Ga", "Ga", "Ga", "Ga", "As", "As", "As", "As", "As", "As", "Ga", "Ga", "Ga", "Ga", "Ga", "Ga", "Sb", "Sb", "Sb", "Sb", "Sb", "Sb", "Ga", "Ga", "Ga", "Ga", "Ga", "Ga", "As", "As", "As", "As", "As", "As", "Ga", "Ga", "Ga", "Ga", "Ga", "Ga", "Sb", "Sb", "Sb", "Sb", "Sb", "Sb", "Sb", "As", "Si", "Si", "Ta", "Si", "Si", "Ta", "Si", "Ta", "Si", "Ta", "Ta", "Si", "Si", "Si", "Si", "Si", "Ta", "Ta", "Si", "Si", "Si", "Si", "Si", "Si", "Si", "Si", "Ta", "Si", "Ta", "Ta", "Si", "Si", "Si", "Si", "Si", "Ta", "Ta", "Ta", "Ta", "Ta", "Si", "Si", "Si", "Si", "Si", "Ta", "Ta", "Ta", "Ta", "Ta", "Si", "Si", "Si", "Si", "Si", "Si", "Si", "Si", "Si", "Si", "Si", "Si", "Si", "Si", "Si", "Si", "Si", "Si", "Si", "Si", "Ta", "Ta", "Ta", "Ta", "Ta", "Si", "Si", "Si", "Si", "Si", "Ta", "Ta", "Ta", "Ta", "Ta", "Si", "Si", "Si", "Si", "Si", "Ta", "Ta", "Ta", "Ta", "Ta", "Si", "Si", "Si", "Si", "Si", "Si", "Si", "Si", "Si", "Si"], "cartesian_positions_angstrom": [[-2.045, -4.556, -15.46], [-6.199, -12.118, -15.457], [-11.822, -12.058, -15.458], [-8.94, -7.114, -15.446], [-10.429, -9.542, -15.434], [-8.942, -12.162, -15.417], [-4.804, -9.722, -15.404], [-3.483, -6.984, -15.418], [-3.459, -1.958, -15.382], [-8.97, -2.181, -15.365], [-6.182, -7.12, -15.374], [-7.641, -9.513, -15.367], [-4.798, -4.634, -15.401], [-7.651, -4.542, -15.412], [-6.208, -2.081, -15.362], [-9.54, -8.346, -13.322], [-2.916, -5.724, -13.313], [-5.278, -11.095, -13.257], [-4.093, -8.381, -13.413], [-11.116, -10.968, -13.311], [-8.2, -0.899, -13.314], [-4.148, -3.221, -13.326], [-8.391, -10.781, -13.266], [-1.247, -3.511, -13.222], [-8.39, -5.874, -13.273], [-2.912, -0.618, -13.236], [-7.022, -8.205, -13.191], [-6.976, -3.555, -13.233], [-5.497, -0.632, -13.223], [-5.499, -5.656, -12.955], [-6.105, -9.688, -11.563], [-2.055, -2.033, -11.492], [-10.478, -9.664, -11.362], [-10.432, -6.936, -11.36], [-7.963, -1.941, -10.471], [-4.492, -2.28, -10.459], [-8.015, -6.258, -10.401], [-4.476, -6.393, -10.31], [-8.251, -10.524, -10.206], [-4.192, -10.362, -9.896], [-8.314, -4.14, -8.839], [-4.192, -0.195, -8.748], [-8.298, -8.313, -8.7], [-4.188, -4.246, -8.723], [-8.334, -0.119, -8.606], [-4.242, -8.237, -8.439], [-10.396, -8.284, -7.274], [-2.06, -4.165, -7.39], [-6.327, -8.346, -7.16], [-6.276, -4.171, -7.324], [-10.407, -12.54, -7.272], [-6.291, -12.618, -7.309], [-10.422, -10.406, -5.921], [-10.415, -6.206, -5.921], [-6.278, -10.502, -5.907], [-6.284, -6.216, -5.884], [-6.258, -2.109, -5.906], [-2.092, -2.144, -5.915], [-8.351, -10.439, -4.326], [-8.351, -6.264, -4.326], [-4.176, -10.439, -4.326], [-4.176, -6.264, -4.326], [-4.176, -2.088, -4.326], [-8.351, -2.088, -4.326], [-8.351, -8.351, -2.748], [-8.351, -4.176, -2.748], [-4.176, -8.351, -2.748], [-4.176, -4.176, -2.748], [-8.351, -12.527, -2.748], [0.0, 0.0, -2.748], [-10.439, -8.351, -1.374], [-2.088, -4.176, -1.374], [-6.264, -8.351, -1.374], [-6.264, -4.176, -1.374], [-10.439, -12.527, -1.374], [-6.264, -12.527, -1.374], [-10.439, -10.439, 0.0], [-10.439, -6.264, 0.0], [-6.264, -10.439, 0.0], [-6.264, -6.264, 0.0], [-6.264, -2.088, 0.0], [-2.088, -2.088, 0.0], [-8.351, -10.439, 1.579], [-8.351, -6.264, 1.579], [-4.176, -10.439, 1.579], [-4.176, -6.264, 1.579], [-4.176, -2.088, 1.579], [-8.351, -2.088, 1.579], [-8.351, -8.351, 3.158], [-8.351, -4.176, 3.158], [-4.176, -8.351, 3.158], [-4.176, -4.176, 3.158], [-8.351, -12.527, 3.158], [0.0, 0.0, 3.158], [-10.439, -8.351, 4.531], [-2.088, -4.176, 4.531], [-6.264, -8.351, 4.531], [-6.264, -4.176, 4.531], [-10.439, -12.527, 4.531], [-6.264, -12.527, 4.531], [-10.448, -10.449, 5.919], [-10.439, -6.253, 5.882], [-6.251, -10.45, 5.924], [-6.263, -6.258, 5.884], [-6.267, -2.083, 5.935], [-2.088, -2.082, 5.94], [-8.352, -6.22, 7.438], [-4.174, -6.243, 7.443], [-8.352, -10.483, 7.487], [-4.17, -10.459, 7.538], [-8.349, -2.054, 7.548], [-4.181, -2.077, 7.537], [-8.354, -8.331, 8.945], [-4.153, -8.305, 9.026], [-8.348, -4.178, 9.085], [-4.197, -4.204, 9.077], [-8.357, -12.525, 9.158], [-12.517, -12.516, 9.206], [-6.299, -8.265, 10.308], [-10.379, -8.318, 10.354], [-2.101, -4.222, 10.441], [-6.272, -4.182, 10.482], [-6.292, -12.51, 10.58], [-10.405, -12.508, 10.622], [-6.274, -6.288, 11.826], [-10.423, -6.305, 11.817], [-6.265, -10.247, 11.798], [-10.4, -10.304, 11.888], [-2.151, -2.199, 11.921], [-6.218, -2.142, 11.986], [-8.315, -9.573, 13.398], [-4.17, -6.77, 13.349], [-4.175, -9.684, 13.336], [-8.373, -2.698, 13.416], [-8.359, -6.25, 13.653], [-4.18, -2.785, 13.633], [-6.275, -12.356, 14.196], [-10.452, -12.325, 14.464], [-5.65, -3.591, 15.926], [-2.7, -3.62, 15.938], [-8.356, -8.508, 16.023], [-9.891, -6.049, 15.959], [-6.809, -6.153, 15.962], [-4.173, -10.891, 16.004], [-11.085, -8.526, 16.015], [-8.346, -3.594, 16.04], [-5.63, -8.502, 16.023], [-4.183, -1.128, 16.042], [-4.18, -6.13, 16.094], [-6.868, -1.41, 16.076], [-9.825, -10.705, 16.057], [-6.886, -10.749, 16.087], [-1.493, -1.388, 16.114], [-11.114, -11.174, 18.149], [-4.171, -3.582, 18.138], [-8.357, -6.046, 18.14], [-6.926, -8.613, 18.171], [-9.798, -8.431, 18.169], [-5.56, -10.995, 18.16], [-5.607, -0.928, 18.16], [-6.907, -3.68, 18.166], [-1.428, -3.511, 18.167], [-2.762, -6.143, 18.203], [-2.784, -1.112, 18.171], [-8.357, -1.048, 18.189], [-5.598, -5.966, 18.199], [-8.351, -11.068, 18.186], [-4.181, -8.536, 18.219], [-9.117, -2.307, 20.323], [-9.121, -12.319, 20.337], [-4.946, -9.821, 20.33], [-9.101, -7.297, 20.326], [-4.935, -4.791, 20.331], [-6.27, -2.299, 20.32], [-6.27, -12.318, 20.319], [-10.439, -9.808, 20.322], [-6.263, -7.309, 20.345], [-2.084, -4.799, 20.346], [-3.433, -2.312, 20.316], [-11.764, -12.313, 20.335], [-7.591, -9.803, 20.326], [-3.406, -7.301, 20.347], [-7.595, -4.807, 20.324], [-8.355, -3.549, 22.488], [-4.175, -1.042, 22.485], [-4.184, -11.067, 22.49], [-8.353, -8.559, 22.49], [-4.178, -6.053, 22.49], [-5.61, -3.629, 22.489], [-1.432, -1.117, 22.482], [-9.788, -11.134, 22.487], [-5.605, -8.645, 22.494], [-9.782, -6.134, 22.494], [-6.922, -0.967, 22.484], [-6.928, -10.992, 22.487], [-11.098, -8.484, 22.491], [-6.921, -5.969, 22.493], [-2.748, -3.463, 22.493], [-5.605, -0.966, 24.661], [-5.608, -10.986, 24.668], [-9.782, -8.479, 24.664], [-5.606, -5.975, 24.667], [-1.429, -3.468, 24.668], [-6.925, -3.619, 24.667], [-2.752, -1.122, 24.662], [-11.107, -11.141, 24.667], [-6.924, -8.636, 24.662], [-2.751, -6.126, 24.668], [-4.178, -3.545, 24.669], [-8.353, -1.041, 24.659], [-8.356, -11.062, 24.666], [-4.175, -8.56, 24.67], [-8.354, -6.047, 24.667], [-9.118, -2.282, 26.831], [-9.118, -12.316, 26.828], [-4.942, -9.804, 26.829], [-9.118, -7.307, 26.829], [-4.948, -4.795, 26.83], [-6.272, -2.29, 26.825], [-6.261, -12.324, 26.821], [-10.443, -9.804, 26.818], [-6.272, -7.303, 26.818], [-2.09, -4.802, 26.823], [-3.418, -2.291, 26.829], [-11.765, -12.327, 26.827], [-7.595, -9.802, 26.823], [-3.413, -7.305, 26.833], [-7.588, -4.801, 26.832], [-8.353, -3.535, 28.975], [-4.172, -1.034, 28.987], [-4.172, -11.068, 28.963], [-8.365, -8.562, 28.992], [-4.176, -6.042, 28.979], [-5.628, -3.613, 28.987], [-1.427, -1.109, 29.014], [-9.793, -11.129, 28.973], [-5.628, -8.63, 28.983], [-9.762, -6.12, 29.0], [-6.924, -0.966, 29.006], [-6.913, -10.998, 28.965], [-11.097, -8.484, 28.995], [-6.93, -5.983, 28.994], [-2.736, -3.462, 28.972]]}}], "notes_on_the_results": {"notes": ["at electron barriers under 0.19 eV the Fermi level is inside r²SCAN's own conduction band, whose electrons may hold the barrier up", "the search could add or remove atoms at the chemical potentials given, as if from a reservoir, and the interface energy includes what that gained; had the two crystals been their only source, with pure elements left over or the alloy's proportions shifted, the same cells would give 1.61 J/m², or less if those elements reacted in turn", "along (001) this ordered alloy is a stack of pure planes, and the search tried only three of each face's four endings, so which parent compound's layer meets the contact, and a surplus of up to a plane, may come from that limit or from only a slight preference"]}, "run_times": ["structure search with the learned potential PET-MAD (243 atoms): 1,394 s on 16 vCPUs (AMD EPYC).", "r²SCAN relaxation in our DFT code (243 atoms): 654 s on 60 vCPUs (Intel Xeon).", "r²SCAN single point in our DFT code (243 atoms): 872 s on 60 vCPUs (Intel Xeon)."]}